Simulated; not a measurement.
{"formula": "Cs2LiGeCl5", "space_group": "Cmc2_1", "property": "refractive index and optical absorption", "method": {"name": "r²SCAN+rVV10 by independent particles, moved to HSE06's gap, without excitons, local fields, phonons or spin–orbit coupling", "program": "dft", "known_error": "In our tests on 54 crystals with direct gaps over 1.2 eV, it missed the refractive index measured below the gap by 3% on average, while Abbe numbers were about a quarter too high, and absorption near the edge was often only half the measured."}, "notes": ["The onsets share the error of HSE06's gap. In our tests on 31 oxides and halides of Zn, Cd, Ga, In, Ge, Sn or Sb, HSE06's gap was nearly always narrower than the measured one, by 0.55 eV on average.", "Coordinates of k are in the reciprocal axes of the conventional cell.", "The remaining notes are on the crystal's structure and ground state.", "The gap of a halide in r²SCAN+rVV10 is typically 25 to 35% too narrow, by our tests."], "values": {"refractive_index_at_long_wavelengths": 1.79, "electronic_permittivity": 3.2, "refractive_index_at_589_nm": 1.83, "refractive_index_at_589_nm_by_polarisation": {"along a": 1.86, "along b": 1.82, "along c": 1.81}, "birefringence_at_long_wavelengths": 0.051, "birefringence_at_589_nm": 0.056, "abbe_number": 25, "onset_of_direct_absorption_at_1_per_μm_eV": 4.17, "onset_above_band_gap_eV": 0.37, "onset_of_direct_absorption_at_10_per_μm_eV": 5.1, "direct_absorption_at_589_nm_per_μm": 0, "efficiency_of_an_ideal_solar_cell_0.5_μm_thick_by_direct_absorption_percent": 0.0}, "structure": {"cell": {"a": 4.143, "b": 19.417, "c": 13.486}, "sites": [["Cs", "4a", 0, 0.1009, 0], ["Cs", "4a", 0, 0.1302, 0.3912], ["Li", "4a", 0, 0.4344, 0.2252], ["Ge", "4a", 0, 0.213, 0.6725], ["Cl", "4a", 0, 0.06, 0.6374], ["Cl", "4a", 0, 0.2754, 0.0446], ["Cl", "4a", 0, 0.3109, 0.3045], ["Cl", "4a", 0, 0.3355, 0.6926], ["Cl", "4a", 0, 0.4975, 0.3679]], "relaxed_in": "r²SCAN+rVV10", "starting_structure": "a calculated one from the Alexandria database"}, "ground_state": {"method": "r²SCAN+rVV10", "program": "dft", "energy_above_hull_meV_per_atom": 61, "magnetic_order": "none"}, "notes_on_the_results": {"notes": ["Every transition is moved up by 0.69 eV, which makes the least direct gap 4.17 eV, as in HSE06. The band gap in HSE06 is 3.80 eV, and without phonons nothing is absorbed between the two.", "The transition across r²SCAN+rVV10's least direct gap, at the zone-boundary point k = (0, 1, 0), is weak: its Kane energy 2|p|²/m is 0.61 eV, as a mean over polarisations (0.00 along a, 0.00 along b and 1.8 along c). The first transition at that point whose mean Kane energy is 1 eV or more lies 1.43 eV higher.", "Some polarisation reaches 1 per μm at 4.17 eV, and at 4.89 eV all of them do, a spread of 0.72 eV. By axis, it is first reached at 4.89 eV along a, 4.77 eV along b and 4.17 eV along c.", "Up to 11 eV, the mean ε₂, smoothed by 0.1 eV, has peaks of 4.3 at 5.9 eV and 4.2 at 7.2 eV."]}, "run_times": {"this_property": ["HSE06 single point with band energies (18 atoms, 10 k-points, bands at 6 k-points): 51 s on 16 vCPUs (Intel Xeon).", "r²SCAN+rVV10 single point with independent-particle optics (18 atoms, 40 k-points, 20-point k-mesh for the optics, 165 bands, k·p interpolation between the k-points): 2.1 min on 4 vCPUs (Intel Xeon).", "r²SCAN+rVV10 single point with independent-particle optics (18 atoms, 40 k-points, 1 k-point for the optics, 40 empty bands): 1.8 min on 4 vCPUs (Intel Xeon).", "Together these used 29 vCPU-minutes."]}}